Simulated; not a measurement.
{"formula": "Na4Ag3Br8", "space_group": "C2/m", "property": "relaxed structure and formation energy", "method": {"name": "r²SCAN+rVV10", "program": "dft"}, "notes": ["A learned potential took the relaxation's first steps, and DFT finished it. No distortion of lower symmetry was looked for, except any that an order of spins or orbitals brings, so the crystal may be unstable against one.", "The hull is built from a list of measured and predicted phases of these elements, in the same method. Most of those were relaxed by a learned potential and then loosely by DFT, which in a few left the potential's cell as it was.", "In our tests the cohesive energies of 22 transition metals missed by 0.4 eV per atom on average, and a compound carries its elements' errors in proportion.", "The states at the Fermi level are averaged over about 0.1 eV.", "A label such as Na1 counts that element's sites, in the structure's order.", "The formation energy is relative to bcc Na, fcc Ag and solid Br₂.", "Our list of phases has no other structure of this formula, so none was compared.", "Without a U, r²SCAN+rVV10 can turn an insulating oxide or halide with moments into a metal.", "r²SCAN+rVV10 can give a metal moments that are too large, or that the real one lacks, and can choose the wrong order."], "caution": "Some of these results are doubtful; see the notes after them.", "values": {"formation_energy_eV_per_atom": -1.115, "energy_above_hull_meV_per_atom": 31, "cohesive_energy_eV_per_atom": 2.84, "band_gap_eV": 0.0, "states_at_fermi_level_per_eV_per_atom": 0.43, "unenhanced_sommerfeld_coefficient_mJ_per_K2_per_mol_of_atoms": 1.01, "density_g_per_cm3": 4.66, "volume_Å3_per_atom": 25.05, "magnetic_order": "ferromagnetic", "kind_of_order_is_decided_in_this_method": false, "net_moment_μB_per_formula_unit": 0.29, "dimensions_of_bonding": 3, "is_polar": false, "nearest_neighbours_Å": {"Ag–Br": 2.71, "Na–Br": 2.81}, "neighbours": {"Na1 and Na2": "6 Br at 2.85 to 2.94 Å [NaBr₆ octahedron]", "Na3": "6 Br (2 at 2.81, 2 at 2.88 and 2 at 2.91 Å) [NaBr₆ octahedron]", "Ag1": "6 Br (2 at 2.71, 2 at 2.88 and 2 at 2.90 Å) [AgBr₆ octahedron]", "Ag2": "6 Br (2 at 2.81, 2 at 2.87 and 2 at 2.91 Å) [AgBr₆ octahedron]", "Br1": "3 Na (2 at 2.81 and 1 at 2.85 Å) and 3 Ag (1 at 2.90 and 2 at 2.91 Å)", "Br2": "2 Ag at 2.81 Å and 3 Na (1 at 2.90 and 2 at 2.91 Å)", "Br3": "3 Ag (2 at 2.87 and 1 at 2.88 Å) and 2 Na at 2.88 and 2.94 Å", "Br4": "1 Ag at 2.71 Å and 4 Na (3 at 2.88 and 1 at 2.91 Å)"}, "lowest_mixture_of_other_formulas": [{"formula": "NaBr", "space_group": "Fm-3m", "share_of_atoms": 0.533, "formation_energy_eV_per_atom": -1.8, "structure_is_from": "the Materials Project"}, {"formula": "Ag3Br4", "space_group": "C2/m", "share_of_atoms": 0.467, "formation_energy_eV_per_atom": -0.397, "structure_is_by_analogy": true}], "energy_above_that_mixture_meV_per_atom": 31}, "structure": {"cell": {"a": 11.24, "b": 11.495, "c": 8.053, "beta": 133.76}, "sites": [["Na", "2a", 0, 0, 0], ["Na", "2d", 0, 0.5, 0.5], ["Na", "4e", 0.25, 0.25, 0], ["Ag", "2b", 0, 0.5, 0], ["Ag", "4f", 0.25, 0.25, 0.5], ["Br", "4g", 0, 0.2481, 0], ["Br", "4h", 0, 0.2473, 0.5], ["Br", "4i", 0.2463, 0, 0.5052], ["Br", "4i", 0.2612, 0, 0.0046]], "relaxed_in": "r²SCAN+rVV10", "before_relaxation": {"source": "a calculated one from the Alexandria database", "space_group": "C2/m", "cell": {"a": 11.444, "b": 11.755, "c": 8.209, "beta": 133.4}, "sites": [["Na", "2a", 0, 0, 0], ["Na", "2d", 0, 0.5, 0.5], ["Na", "4e", 0.25, 0.25, 0], ["Ag", "2b", 0, 0.5, 0], ["Ag", "4f", 0.25, 0.25, 0.5], ["Br", "4g", 0, 0.2471, 0], ["Br", "4h", 0, 0.249, 0.5], ["Br", "4i", 0.2478, 0, 0.506], ["Br", "4i", 0.2671, 0, 0.0092]]}}, "notes_on_the_results": {"notes": ["Through its 6 Br, Na1 shares edges with 6 Na and 4 Ag, and corners with 6 Ag. Through its 6 Br, Na2 shares edges with 6 Na and 6 Ag. Through its 6 Br, Na3 shares edges with 4 Na and 6 Ag, and corners with 6 Na (Na–Br–Na 176 to 179°). Through its 6 Br, Ag1 shares edges with 6 Na and 4 Ag, and corners with 6 Na. Through its 6 Br, Ag2 shares edges with 8 Na and 2 Ag, and corners with 6 Ag (Ag–Br–Ag 177 to 179°).", "The relaxed crystal is itself among the listed phases, one from Alexandria.", "The magnetic order is undecided, since the lowest states are too close to rank with confidence."], "on_the_method": {"known_error": "On compounds with a large volume per atom in our tests, it missed measured formation enthalpies by 0.06 eV per atom and volumes by 1.7% on average. Its competing phases and elements may have used any of our builds. Put on one zero, their energies agreed within 0.13 meV per atom in nine of ten, but about one magnetic run in fifty ended in another state."}}, "run_times": {"relaxation_and_ground_state": ["The learned potential PET-MAD, first guess at the structure, which DFT may not use (15 atoms): 12 s on 4 vCPUs (Intel Xeon).", "r²SCAN+rVV10 single point, 4 runs: from 5 s (15 atoms, 3×3×3 k-mesh, spin-polarised) to 12 s (15 atoms, 6×6×6 k-mesh) on 16 vCPUs (AMD EPYC), summing to 36 s.", "r²SCAN+rVV10 single point, 5 runs (15 atoms, light settings): from 11 s (48 k-points) to 48 s (48 k-points, spin-polarised) on 4 vCPUs, summing to 2.0 min.", "r²SCAN+rVV10 single point, 2 runs (spin-polarised): 3 s (30 atoms, 30 k-points, light settings) and 3 s (15 atoms, 6×6×6 k-mesh) on one H100 GPU.", "r²SCAN+rVV10 relaxation (15 atoms, 5×5×5 k-mesh, spin-polarised, 6 steps): 27 s on 16 vCPUs (AMD EPYC).", "r²SCAN+rVV10 single point with band energies (15 atoms, 6×6×6 k-mesh, bands at 150 k-points, spin-polarised): 33 s on 16 vCPUs (AMD EPYC).", "Together these used 34 vCPU-minutes and 6 s of an H100."]}}